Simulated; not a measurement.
{"step": "SiI2OC(CH3)(CHC(CH3)(O))* → acac* + SiI2*", "abbreviations": {"acac": "acetylacetonate, C5H7O2"}, "face": "ScSi(010)", "about": "Part of a network of reactions for the thermal atomic layer deposition of ScSi on itself. The slab was cut from the crystal at rev-vdW-DF2's lattice (a = 3.975, b = 9.870, c = 3.658 Å), and is 7.6 Å thick, with its lowest 50% of atoms held and Sc and Si outermost. In rev-vdW-DF2 it had the lowest surface energy of 26 endings of 9 low-index faces that aren't polar, each in its smallest cell, at chemical potentials midway between those of the film's equilibria with its two neighbouring solids. In rev-vdW-DF2's tests of this slab with Cl, CO and an adatom, a finer k-mesh than the energies' moved an energy of adsorption by up to 0.01 eV (0.6%), a wider cell (where the site was the same) by 0.007 eV (0.3%), and more held layers by 0.02 eV (1.1%), where the percentages are of those energies' mean size. Its low work function can bring the program's warning of density in the vacuum, but 7.5 Å more vacuum moved the energies of HN(CH₃)₂, CH₃ and Br by at most 0.001 eV (0.1% of their binding).", "method": "Plane-wave PAW DFT in our DFT code. rev-vdW-DF2 made the structures and vibrations, from starts that learned potentials proposed, and r²SCAN+rVV10, optB88-vdW and RPBE are single points on those structures. optB88-vdW is close kin to rev-vdW-DF2, so their agreement shows little, and RPBE has no dispersion, so it binds large fragments too weakly. A star marks what is adsorbed. Each fragment is alone in its cell on a clean face, where a film that grows is crowded and rough. Energies are electronic, with no zero-point energy unless they say so. The slab is Sc44Si44, with its lowest 44 atoms held, in a cell of 1.60 nm² by 25 Å, with a dipole correction. Its k-mesh is 2×2 shifted for structures and 2×2 shifted for energies, which are extrapolated from a Gaussian smearing of 0.2 eV. Each energy had a search for lower electronic states. rev-vdW-DF2's also tested for a magnet, and the other methods have spin only where it found one. Wavenumbers are with the slab held still, so by the reduced mass the stretch of a bond to one of its atoms is too low, by up to about half where that atom is much the lighter. Reactants and products are each at their lowest found, and apart, from runs that aren't among those timed here. Atoms count as bonded within 1.22 times the sum of their covalent radii plus 0.1 Å, and hollows of different stacking aren't told apart.", "search": "The learned potential PET-MAD began 36 scans and 80 guesses with the bonds half made, and refined the lowest. Another learned potential climbed from 32 copies of the lowest tops. DFT tried 3 of the lowest paths, and a lower one may exist. Moves between sites and conformers are taken to be faster than the step. One calculator jumped between all these structures, which is the likely cause of any warning on its trajectory's energy.", "known_errors": ["Against 15 barriers of small molecules on Ru, Rh, Ir and NiAl, derived from measurements (three are those of functionals that match molecular beams, one of them RPBE), the mean absolute error was 0.41 eV (46% of the mean size) in rev-vdW-DF2, 0.50 (55%) in r²SCAN+rVV10, 0.35 (39%) in optB88-vdW and 0.16 (18%) in RPBE. On average rev-vdW-DF2 put the 7 from the gas 0.56 eV (77%) too low, the 5 splittings on the surface 0.29 eV (31%) too low and the 3 recombinations 0.28 eV (22%) too high. In rev-vdW-DF2, 29 differences between them of over 0.2 eV (0.87 on average) were 58% off, and 86% had the right sign. So rev-vdW-DF2 missed our pass mark (0.2 eV and 25%, with differences under 50% off and 85% right in sign). RPBE met it. Trends between faces are barely tested. No measured case had a halogen, a precursor or a large ligand, or was on Mo or a silicide.", "A random 162 steps were searched again on PET-MAD alone, about three times as hard and from another seed. In rev-vdW-DF2 its top was over 0.1 eV lower (about 14% of a typical barrier) in 24, and that much higher in 11. Only 10 of the lower ones were converged saddles that lead to the products, and those were at most 0.5 eV lower.", "As a test of the program alone, VASP made r²SCAN+rVV10 single points on the same structures for 1099 steps of smaller fragments without spin. Its barriers differed from our DFT code's by a mean 0.004 eV (0.6% of their mean size), and by at most 0.03."], "outcome": "On the lowest proposed path DFT couldn't converge this step's saddle, so the barrier is only an estimate, which may be too high or too low. The top is no stationary point: DFT relaxed it with its reacting coordinates held where PET-MAD's path was highest, and with springs on any other bond within the adsorbate that was about to part. ", "in_rev-vdW-DF2": {"apart": {"SiI2OC(CH3)(CHC(CH3)(O))*": "C to 1 Sc (×4); O to 1 Sc (×2); I to 1 Sc (×2)", "acac*": "O to 1 Sc (×2); C to 1 Sc (×2)"}, "at_the_top": {"bonds_to_the_slab_Å": {"C1–Sc(s)": [2.73], "H3–Sc(s)": [2.26], "C5–Sc(s)": [2.75], "O6–Sc(s)": [2.0], "C9–Sc(s)": [2.41, 2.77], "C10–Sc(s)": [2.82], "O14–Sc(s)": [2.1], "I16–Sc(s)": [3.01], "I17–Sc(s)": [2.97]}, "own_bonds_Å": {"C1–C5": 1.51, "C5–O6": 1.33, "C5–C7": 1.39, "C7–C9": 1.46, "C9–C10": 1.52, "C9–O14": 1.47, "O14–Si15": 1.95, "Si15–I16": 2.69, "Si15–I17": 2.81}, "bader_charge_e": -2.08, "bader_charges_e": {"C1": -0.05, "C5": 0.55, "O6": -1.2, "C7": -0.12, "C9": 0.12, "C10": -0.03, "O14": -1.27, "Si15": 1.02, "I16": -0.53, "I17": -0.54}, "work_function_eV": {"clean": 2.94, "with_it": 3.37}, "d_band_centre_of_the_bonded_atoms_when_clean_eV": 1.38, "largest_move_of_a_slab_atom_Å": 0.27, "wavenumbers_cm-1": "23 30 44 63 72 78 94 96 132 137 142 151 208 218 244 244 262 273 312 335 380 395 438 500 559 607 717 766 873 931 985 991 1010 1053 1155 1171 1337 1361 1365 1370 1388 1454 1470 1511 2648 2752 2880 2943 3004 3004 3017", "structure_Å": "C1 0.00 0.00 2.82; H2 -0.67 0.16 3.68; H3 -0.42 0.74 2.08; H4 1.01 0.31 3.11; C5 -0.07 -1.44 2.34; O6 -1.28 -1.84 1.96; C7 1.07 -2.24 2.43; H8 1.93 -1.69 2.83; C9 1.38 -3.63 2.11; C10 2.66 -4.09 2.80; H11 2.67 -3.88 3.89; H12 2.84 -5.16 2.63; H13 3.57 -3.56 2.41; O14 0.31 -4.63 2.20; Si15 0.11 -5.84 3.70; I16 -2.30 -6.80 3.00; I17 1.57 -8.13 2.97; Sc(s) 0.56 0.09 0.15; Sc(s) -2.27 -1.94 0.22; Sc(s) 2.71 -3.05 0.19; Sc(s) 0.03 -5.04 0.15; Sc(s) -2.97 -7.27 0.10; Sc(s) 2.25 -8.36 0.09"}}, "notes": ["SiI2* has no energy, as it relaxed to SiI* + I*.", "Whatever has over nine atoms other than H is in a wider cell than the rest. Each energy is taken against its own cell's clean slab.", "Another path has a saddle in rev-vdW-DF2, at +1.20 eV from this top.", "Past the top further bonds part, to give acac* + 2 I* + Si*, so the path doesn't end at the equation's products, and any backward rate follows only from detailed balance."], "run_times": ["a search for a fragment's poses with the learned potential PET-MAD (105 atoms): 1,297 s on 16 vCPUs (Intel Xeon).", "a search for a step's saddles with the learned potential PET-MAD (105 atoms): 3,589 s on 16 vCPUs (Intel Xeon).", "rev-vdW-DF2 search for a saddle and its ends in our DFT code, with the learned potential PET-MAD choosing the steps (105 atoms): 5,290 s on 16 vCPUs (Intel Xeon).", "rev-vdW-DF2 relaxation of a slab in our DFT code (88 atoms): 95 s on 16 vCPUs (Intel Xeon).", "rev-vdW-DF2 single point on a slab in our DFT code, with a search for lower electronic states, 3 runs (88 to 105 atoms): 84 to 774 s each on 16 vCPUs (AMD EPYC, Intel Xeon).", "r²SCAN+rVV10 single point on a slab in our DFT code, with a search for lower electronic states, 2 runs (88 to 105 atoms): 126 to 159 s each on 16 vCPUs (AMD EPYC).", "optB88-vdW single point on a slab in our DFT code, with a search for lower electronic states, 2 runs (88 to 105 atoms): 48 to 99 s each on 16 vCPUs (Intel Xeon).", "RPBE single point on a slab in our DFT code, with a search for lower electronic states, 2 runs (88 to 105 atoms): 42 to 70 s each on 16 vCPUs (AMD EPYC, Intel Xeon).", "searches for saddles and their ends with a learned potential, and not DFT (105 atoms): 50 s on one shared H100.", "rev-vdW-DF2 force constants of an adsorbate by finite differences in our DFT code, 3 runs (105 atoms): 867 to 1,292 s each on 16 vCPUs (AMD EPYC)."]}